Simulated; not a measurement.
{"formula": "ZnRuCl6", "space_group": "C2/m", "property": "refractive index and optical absorption", "method": {"name": "r²SCAN+rVV10 by independent particles, moved to HSE06's gap, without excitons, local fields, phonons or spin–orbit coupling", "program": "dft", "known_error": "We have no test on magnets, and in our tests on 54 other crystals with direct gaps over 1.2 eV, it missed the refractive index measured below the gap by 3% on average."}, "notes": ["The onsets share the error of HSE06's gap. In our one test on a magnet of a 4d or 5d metal HSE06's gap was about 2 eV wider than the measured one, and in 44 magnetic insulators of 3d metals it missed by 0.7 eV on average.", "The remaining notes are on the crystal's structure and ground state.", "Without a U, the gap in r²SCAN+rVV10 of a compound with moments on an open d shell can be several times too narrow.", "r²SCAN+rVV10 can choose the wrong magnetic order, or give one to a crystal that really has none."], "caution": "Some of these results are doubtful; see the notes after them.", "structure": {"cell": {"a": 6.082, "b": 10.469, "c": 6.07, "beta": 110.64}, "sites": [["Zn", "2a", 0, 0, 0], ["Ru", "2d", 0, 0.5, 0.5], ["Cl", "4i", 0.2718, 0, 0.727], ["Cl", "8j", 0.2514, 0.1533, 0.25]], "relaxed_in": "r²SCAN+rVV10", "starting_structure": "a calculated one from the Alexandria database"}, "values": {"refractive_index_at_long_wavelengths": 2.22, "electronic_permittivity": 4.93, "refractive_index_at_589_nm": 2.47, "refractive_index_at_589_nm_by_polarisation": {"nearly perpendicular to the ac plane": 2.18, "at 55° from a": 2.39, "at 34° from c": 2.8}, "birefringence_at_long_wavelengths": 0.374, "birefringence_at_589_nm": 0.614, "abbe_number": null, "onset_of_direct_absorption_at_1_per_μm_eV": 2.26, "onset_above_band_gap_eV": 0.14, "onset_of_direct_absorption_at_10_per_μm_eV": 2.66, "direct_absorption_at_589_nm_per_μm": 0, "efficiency_of_an_ideal_solar_cell_0.5_μm_thick_by_direct_absorption_percent": 14.6}, "ground_state": {"method": "r²SCAN+rVV10", "program": "dft", "energy_above_hull_meV_per_atom": 36, "magnetic_order": "antiferromagnetic"}, "notes_on_the_results": {"notes": ["Every transition is moved up by 1.35 eV, which makes the least direct gap 2.12 eV, as in HSE06. That is also its band gap.", "The transition across r²SCAN+rVV10's least direct gap is forbidden or nearly so: its Kane energy 2|p|²/m is under 0.01 eV. No transition at that point up to 3.0 eV higher has a mean Kane energy of 1 eV.", "Some polarisation reaches 1 per μm at 2.23 eV, and at 2.75 eV all of them do, a spread of 0.52 eV. The first polarisation lies at 39° from b and the last at 14° from b, 38° apart. In between, the strongest absorption falls back to 0.99 per μm, at 2.52 eV.", "Up to 9 eV, the mean ε₂, smoothed by 0.1 eV, has 5 peaks, of which the lowest in energy and the most prominent are 4.3 at 2.8 eV, 3.7 at 3.5 eV, 4.2 at 5.4 eV and 5.4 at 6.7 eV.", "The mean index rises by 0.4009 from 656 to 486 nm, for an Abbe number of 3.7, which doesn't count, since the crystal absorbs at or near those wavelengths.", "Sunlight (AM1.5G) offers 12.1 mA/cm² above the band gap of 2.12 eV, of which a film 500 nm thick on a mirror, with no reflection at its front, absorbs 8.8. With only the radiative loss of a perfect absorber with that gap, a film's efficiency would be 14.6%. That is as uncertain as the absorption near the edge.", "The shift exceeds the gap that it corrects, so the strength of the absorption near the edge is uncertain. Where that absorption is strong, the index is uncertain too, even at long wavelengths. In a magnet one shift for all transitions is crude, and those within an ion's own shell, which colour many such crystals, are missing. Local fields would lower the index and the absorption most for light polarised perpendicular to its layers. In our tests on four layered semiconductors, that index less the one within the layers was 0.2 to 0.6 too high, so a large birefringence may be half the real one, and a small one many times too small or of the wrong sign.", "The remaining notes are on the crystal's structure and ground state.", "The ground state leaves out spin–orbit coupling, which is strong on Ru, and can change or remove the moments, and with them the order and any gap."]}, "run_times": {"this_property": ["HSE06 single point with band energies (16 atoms, 18 k-points, bands at 9 k-points, spin-polarised): 67 s on 16 vCPUs (Intel Xeon).", "r²SCAN+rVV10 single point with independent-particle optics (16 atoms, 108 k-points, 148 bands, k·p interpolation between the k-points, spin-polarised): 2.3 min on 16 vCPUs (Intel Xeon).", "r²SCAN+rVV10 single point with independent-particle optics (16 atoms, 108 k-points, 1 k-point for the optics, 34 empty bands, spin-polarised): 60 s on 16 vCPUs (Intel Xeon).", "Together these used 70 vCPU-minutes."]}}